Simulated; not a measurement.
{"formula": "Fe2V4O13", "space_group": "P2_1/c", "property": "effective masses", "method": {"name": "r²SCAN+U without spin–orbit coupling or phonons, as the bare bands' conductivity masses, averaged over each edge's carriers at 300 K", "program": "The DFT code and BoltzTraP2 26.3.1"}, "notes": ["A carrier's mass is the harmonic mean over directions.", "The distance to the next band is the least at one k-point, among the states within 0.1 eV of the edge.", "The moments are held in their order, which a real crystal may have lost at 300 K. Another order, even of nearly the same energy, can halve or double a heavy mass.", "Values are capped at 50 mₑ. A heavier mass is only rough, and the interpolation's noise can make it far too light.", "These masses can depend strongly on the U, and with the same U two codes differed by a quarter in one of our tests. Real carriers in such a crystal may hop as small polarons, which are left out.", "Coordinates of k are in the reciprocal axes of the conventional cell.", "The remaining notes are on the crystal's structure and ground state.", "In our tests on oxides, the gap in r²SCAN with a U missed measured ones by 0.5 eV on average, and was about as often too wide as too narrow.", "r²SCAN+U can choose the wrong magnetic order, or give one to a crystal that really has none."], "caution": "Some of these results are doubtful; see the notes after them.", "structure": {"cell": {"a": 8.383, "b": 9.401, "c": 14.679, "beta": 103.32}, "sites": [["Fe", "4e", 0.0645, -0.0033, 0.2462], ["Fe", "4e", 0.4515, -0.0013, 0.2686], ["V", "4e", 0.11, 0.7707, 0.9213], ["V", "4e", 0.2071, 0.7137, 0.1557], ["V", "4e", 0.2838, 0.209, 0.8414], ["V", "4e", 0.4952, 0.2143, 0.0778], ["O", "4e", 0.033, 0.1146, 0.1303], ["O", "4e", 0.0919, 0.6194, 0.8622], ["O", "4e", 0.0961, 0.141, 0.8234], ["O", "4e", 0.1011, 0.6115, 0.213], ["O", "4e", 0.0979, 0.7369, 0.0378], ["O", "4e", 0.248, 0.6209, 0.7112], ["O", "4e", 0.2658, 0.1134, 0.3044], ["O", "4e", 0.3048, 0.6541, 0.4236], ["O", "4e", 0.3737, 0.2977, 0.4632], ["O", "4e", 0.388, 0.6371, 0.16], ["O", "4e", 0.3934, 0.1178, 0.7803], ["O", "4e", 0.4238, 0.1123, 0.1512], ["O", "4e", 0.489, 0.6193, 0.8838]], "relaxed_in": "r²SCAN+U (U = 2.5 eV on Fe and 1 eV on V)", "starting_structure": "a calculated one from the Materials Project"}, "values": {"electron_mass_mₑ": 18, "electron_masses_by_direction_mₑ": {"along b": 11, "at 8° from the normal to the ab plane": 16, "at 8° from a": "over 50"}, "electron_density_of_states_mass_mₑ": 9.2, "effective_density_of_conduction_states_at_300_K_per_cm3": 7e+20, "conduction_bottom_at": "Γ", "distance_to_the_next_conduction_band_of_its_spin_eV": 0.0, "hole_mass_mₑ": 6.6, "hole_masses_by_direction_mₑ": {"along b": 3.7, "at 4° from a": 6.1, "at 4° from the normal to the ab plane": 45}, "hole_density_of_states_mass_mₑ": 6.1, "effective_density_of_valence_states_at_300_K_per_cm3": 3.7e+20, "valence_top_at": "zone-boundary point k = (0.5, 0, −0.5)", "distance_to_the_next_valence_band_of_its_spin_eV": 0.0}, "ground_state": {"method": "r²SCAN+U", "program": "dft", "energy_above_hull_meV_per_atom": 0, "magnetic_order": "antiferromagnetic"}, "notes_on_the_results": {"notes": ["Electrons, whose edge lies at Γ: 11.1 mₑ along b, 15.6 at 8° from the normal to the ab plane and 82 at 8° from a, with a harmonic mean of 18.0. Their density-of-states mass, with all bands and valleys, is 9.23 mₑ. At the edge's own wavevector, the next band of its spin lies 0.03 eV higher. Among the states within 0.1 eV of the edge, that vertical distance falls to zero.", "The remaining notes are on the crystal's structure and ground state.", "The crystal's relaxation moved far from the starting structure."], "on_the_method": {"known_error": "We have no test on magnets or on bands as narrow as its electrons' and holes', whose masses depend strongly on the functional and the U, and whose real carriers often hop as small polarons."}}, "run_times": {"this_property": ["r²SCAN+U single point with band energies, 10 runs (76 atoms, 36 k-points, spin-polarised): from 1.9 min (bands at 1 k-point) to 12 min (bands at 104 k-points) on 16 vCPUs (AMD EPYC), summing to 81 min.", "BoltzTraP2, band interpolation and Boltzmann transport (76 atoms, 52 bands, 147 irreducible k-points): 7 s on 4 vCPUs (AMD EPYC).", "Together these used 22 vCPU-hours."]}}